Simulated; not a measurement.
{"formula": "CaRh4B", "space_group": "P6/mmm", "property": "electric field gradients and quadrupole couplings", "method": {"name": "r²SCAN", "program": "dft", "known_error": "In our tests on 74 crystals, 83 quadrupole couplings of various elements lay typically 10% from the measured ones, and within 25% four times in five, though small ones can be far off."}, "notes": ["The gradients are for atoms at rest. Vzz is the tensor's principal value of largest size. A coupling is the size of eQVzz/h, for the isotope's tabulated quadrupole moment Q (Stone, IAEA, INDC(NDS)-0833, 2021). A site's number counts its element's sites in the structure's order."], "structure": {"cell": {"a": 5.392, "c": 7.204}, "sites": [["Ca", "1a", 0, 0, 0], ["Ca", "1b", 0, 0, 0.5], ["Rh", "2c", "1/3", "2/3", 0], ["Rh", "6i", 0.5, 0, 0.299], ["B", "2d", "1/3", "2/3", 0.5]], "relaxed_in": "r²SCAN", "starting_structure": "a calculated one from the Alexandria database"}, "values": {"sites": {"Ca1": {"Vzz_1e21_V_per_m2": 2.53, "asymmetry": 0.0, "isotope": "43Ca", "quadrupole_coupling_size_MHz": 2.5, "highest_NQR_line_MHz": 0.536}, "Ca2": {"Vzz_1e21_V_per_m2": 2.41, "asymmetry": 0.0, "isotope": "43Ca", "quadrupole_coupling_size_MHz": 2.38, "highest_NQR_line_MHz": 0.51}, "Rh1": {"Vzz_1e21_V_per_m2": 2.58, "asymmetry": 0.0}, "Rh2": {"Vzz_1e21_V_per_m2": -4.86, "asymmetry": 0.45}, "B": {"Vzz_1e21_V_per_m2": -0.41, "asymmetry": 0.0, "Vzz_axis": "along c", "isotope": "11B", "quadrupole_coupling_size_MHz": 0.401, "highest_NQR_line_MHz": 0.201}}}, "ground_state": {"method": "r²SCAN", "program": "dft", "energy_above_hull_meV_per_atom": 78, "magnetic_order": "none"}, "notes_on_the_results": {"notes": ["By Löwdin's projections, B's p orbital along the axis of Vzz holds 0.87 electrons, and the two across it 0.80 each on average. These counts move charge from anions to cations, so they compare only between sites with like neighbours, and to about 0.03 electron. In our tests an imbalance of under 0.2 electron followed the gradient poorly.", "At Ca1, Ca2, Rh1 and Rh2, a coarser mesh of k-points may change the gradient by up to a quarter, or by 0.04 × 10²¹ V/m² where it is small."]}, "run_times": {"this_property": ["r²SCAN single point with electric field gradients (12 atoms, 1,296 k-points): 9 s on 16 vCPUs (AMD EPYC).", "r²SCAN single point with electric field gradients (12 atoms, 567 k-points): 18 s on 4 vCPUs (AMD EPYC).", "r²SCAN single point (12 atoms, 567 k-points): 24 s on 4 vCPUs (AMD EPYC).", "Together these used 5.2 vCPU-minutes."]}}